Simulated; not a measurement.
{"formula": "Sn6NbOF15", "space_group": "Cc", "property": "relaxed structure and formation energy", "method": {"name": "r²SCAN", "program": "dft", "known_error": "On oxides and halides in our tests, it missed measured formation enthalpies by 0.07 eV per atom and volumes by 1% on average. Its competing phases and elements may have used any of our builds. Put on one zero, their energies agreed within 0.13 meV per atom in nine of ten, but about one magnetic run in fifty ended in another state."}, "notes": ["A learned potential took the relaxation's first steps, and DFT finished it. No distortion of lower symmetry was looked for, except any that an order of spins or orbitals brings, so the crystal may be unstable against one.", "The values with spin–orbit coupling rest on a further run, with no atom moved. All the others leave it out.", "The hull is built from a list of measured and predicted phases of these elements, in the same method. Most of those were relaxed by a learned potential and then loosely by DFT, which in a few left the potential's cell as it was.", "In our tests the cohesive energies of 22 transition metals missed by 0.4 eV per atom on average, and a compound carries its elements' errors in proportion.", "A label such as Sn1 counts that element's sites, in the structure's order.", "Our list of phases has no other structure of this formula, so none was compared.", "The relaxed crystal is itself among the listed phases, one from the Materials Project.", "In a wide-gap oxide of Ti, V, Nb, Ta, Mo or W, the gap in r²SCAN is typically 0 to 15% below the measured edge of absorption, by our tests."], "structure": {"cell": {"a": 18.795, "b": 7.967, "c": 10.868, "beta": 91.12}, "sites": [["Sn", "4a", 0, 0.0778, 0], ["Sn", "4a", 0.0581, 0.4108, 0.3463], ["Sn", "4a", 0.1311, 0.1836, 0.7263], ["Sn", "4a", 0.2818, 0.1812, 0.4031], ["Sn", "4a", 0.3546, 0.4113, 0.7801], ["Sn", "4a", 0.4128, 0.0785, 0.1279], ["Nb", "4a", 0.2019, 0.3295, 0.0522], ["O", "4a", 0.15, 0.3383, 0.9139], ["F", "4a", 0.0415, 0.3489, 0.7579], ["F", "4a", 0.0558, 0.1318, 0.5724], ["F", "4a", 0.0721, 0.0242, 0.8363], ["F", "4a", 0.1474, 0.4978, 0.6356], ["F", "4a", 0.1473, 0.163, 0.1378], ["F", "4a", 0.265, 0.3364, 0.2154], ["F", "4a", 0.2674, 0.1579, 0.0006], ["F", "4a", 0.2704, 0.499, 0.5068], ["F", "4a", 0.34, 0.0224, 0.2929], ["F", "4a", 0.3572, 0.1324, 0.5544], ["F", "4a", 0.3699, 0.3478, 0.3677], ["F", "4a", 0.4235, 0.495, 0.1529], ["F", "4a", 0.4452, 0.3796, 0.9035], ["F", "4a", 0.4666, 0.1217, 0.7246], ["F", "4a", 0.4902, -0.004, 0.9764]], "relaxed_in": "r²SCAN", "before_relaxation": {"source": "a calculated one from the Materials Project", "space_group": "Cc", "cell": {"a": 18.514, "b": 7.81, "c": 10.961, "beta": 90.81}, "sites": [["Sn", "4a", 0, 0.0816, 0], ["Sn", "4a", 0.0592, 0.4015, 0.3503], ["Sn", "4a", 0.1329, 0.1828, 0.7253], ["Sn", "4a", 0.2811, 0.1809, 0.4109], ["Sn", "4a", 0.3549, 0.4004, 0.7822], ["Sn", "4a", 0.4139, 0.083, 0.1343], ["Nb", "4a", 0.203, 0.332, 0.0561], ["O", "4a", 0.156, 0.3446, 0.912], ["F", "4a", 0.041, 0.3467, 0.7671], ["F", "4a", 0.0559, 0.1364, 0.5746], ["F", "4a", 0.0749, 0.0185, 0.8395], ["F", "4a", 0.1419, 0.4926, 0.6342], ["F", "4a", 0.1429, 0.1578, 0.1332], ["F", "4a", 0.2596, 0.3391, 0.2262], ["F", "4a", 0.2731, 0.1562, 0.0108], ["F", "4a", 0.2747, 0.4879, 0.5217], ["F", "4a", 0.3396, 0.0178, 0.2981], ["F", "4a", 0.3586, 0.1371, 0.5603], ["F", "4a", 0.3708, 0.3493, 0.3685], ["F", "4a", 0.425, 0.4995, 0.1564], ["F", "4a", 0.4459, 0.3712, 0.9076], ["F", "4a", 0.4674, 0.1287, 0.727], ["F", "4a", 0.4906, 0.0002, 0.9807]]}}, "values": {"formation_energy_eV_per_atom": -2.599, "energy_above_hull_meV_per_atom": 0, "cohesive_energy_eV_per_atom": 4.43, "band_gap_eV": 3.13, "gap_is_direct": true, "least_direct_gap_eV": 3.13, "density_g_per_cm3": 4.52, "volume_Å3_per_atom": 17.68, "magnetic_order": "none", "formation_energy_with_spin_orbit_eV_per_atom": -2.591, "band_gap_with_spin_orbit_eV": 3.12, "least_direct_gap_with_spin_orbit_eV": 3.12, "dimensions_of_bonding": 3, "is_polar": true, "nearest_neighbours_Å": {"Nb–O": 1.78, "Nb–F": 1.93, "Sn–F": 2.05}, "neighbours": {"Sn1": "4 F at 2.12 to 2.31 Å [SnF₄, all to one side, with angles of 77, 80, 81 and 153°]", "Sn2": "3 F (1 at 2.06 and 2 at 2.16 Å) and 1 O at 2.73 Å [distorted SnF₃ trigonal pyramid]", "Sn3": "4 F (3 at 2.08 to 2.21 and 1 at 2.71 Å) and 1 O at 2.40 Å [1 more F at 2.94 Å]", "Sn4": "5 F (4 at 2.07 to 2.40 and 1 at 2.78 Å) [1 more F at 2.92 Å]", "Sn5": "4 F (1 at 2.05, 2 at 2.16 and 1 at 2.71 Å) [SnF₃ trigonal pyramid; 1 more F at 3.04 Å]", "Sn6": "5 F (4 at 2.13 to 2.32 and 1 at 2.84 Å) [1 more F at 3.10 Å]", "Nb": "1 O at 1.78 Å and 5 F (2 at 1.93, 2 at 1.95 and 1 at 2.11 Å) [NbOF₅ octahedron, uneven bonds, angles 80 to 98°]", "O": "1 Nb at 1.78 Å and 2 Sn at 2.40 and 2.73 Å", "F1": "3 Sn (1 at 2.16, 1 at 2.17 and 1 at 2.84 Å, the nearest two 120° apart)", "F2, F3, F10, F11, F13 and F14": "2 Sn at 2.08 to 2.30 Å (122 to 137° apart)", "F4 and F8": "1 Nb at 1.95 Å and 1 Sn at 2.71 to 2.78 Å (Nb–F–Sn 143 to 152°)", "F5 and F7": "1 Nb at 1.93 Å", "F6": "1 Nb at 2.11 Å and 2 Sn at 2.40 and 2.71 Å", "F9, F12 and F15": "2 Sn (1 at 2.05 to 2.07 and 1 at 2.31 to 2.32 Å) (131 to 142° apart)"}, "shortest_distances_of_other_pairs_Å": {"Sn–Sn": 3.75, "Sn–Nb": 3.94}, "lowest_mixture_of_other_formulas": [{"formula": "SnF2", "space_group": "Pbcn", "share_of_atoms": 0.717, "formation_energy_eV_per_atom": -2.406, "structure_is_from": "our own calculations"}, {"formula": "SnNbF7", "space_group": "P2_1/m", "share_of_atoms": 0.196, "formation_energy_eV_per_atom": -3.052, "structure_is_by_analogy": true}, {"formula": "NbO2F", "space_group": "P3_121", "share_of_atoms": 0.087, "formation_energy_eV_per_atom": -3.098, "structure_is_from": "our own calculations"}], "energy_above_that_mixture_meV_per_atom": -6}, "notes_on_the_results": {"notes": ["Through its 0 to 1 O and 3 to 5 F, each Sn shares edges with 0 to 2 Sn, and corners with 1 to 4 Sn (Sn–F–Sn 126 to 142°) and 0 to 2 Nb. Through its 1 O and 5 F, Nb shares corners with 6 Sn.", "The formation energy is relative to grey Sn, bcc Nb, O₂ molecules and F₂ molecules.", "The SnF₂ in the mixture lies 4 meV per atom below a measured form, which is in space group C2/c (COD 1523455).", "No moments survive from a start with parallel spins.", "The band gap is direct, at a point near k = (1, 0.41, 0). The conduction bands are as low at the zone-boundary point k = (0.5, 0.5, 0), to within 0.01 eV. Here k is in the reciprocal axes of the conventional cell."]}, "run_times": {"relaxation_and_ground_state": ["The learned potential PET-MAD, first guess at the structure, which DFT may not use (46 atoms): 22 s on 4 vCPUs (AMD EPYC).", "r²SCAN single point, 2 runs (46 atoms): 22 s (18 k-points, spin-polarised) and 30 s (50 k-points) on 16 vCPUs (AMD EPYC).", "r²SCAN single point (46 atoms, 12 k-points): 40 s on 4 vCPUs (AMD EPYC).", "r²SCAN relaxation (46 atoms, 18 k-points, 8 steps): 48 s on 16 vCPUs (AMD EPYC).", "r²SCAN single point with band energies, 2 runs (46 atoms, 18 k-points): 52 s (bands at 52 k-points) and 59 s (bands at 30 k-points) on 16 vCPUs (AMD EPYC).", "r²SCAN+SOC single point with band energies (46 atoms, 12 k-points, bands at 12 k-points): 75 s on 16 vCPUs (AMD EPYC).", "Together these used 80 vCPU-minutes."]}}